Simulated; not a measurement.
{"formula": "NbFeP", "space_group": "P2_1/m", "property": "relaxed structure and formation energy", "method": {"name": "r²SCAN", "program": "dft", "known_error": "On magnetic metals in our tests, it missed measured formation enthalpies by 0.08 eV per atom and volumes by 2% on average. Its competing phases and elements may have used any of our builds. Put on one zero, their energies agreed within 0.13 meV per atom in nine of ten, but about one magnetic run in fifty ended in another state."}, "notes": ["A learned potential took the relaxation's first steps, and DFT finished it. No distortion of lower symmetry was looked for, except any that an order of spins or orbitals brings, so the crystal may be unstable against one.", "The hull is built from a list of measured and predicted phases of these elements, in the same method. Most of those were relaxed by a learned potential and then loosely by DFT, which in a few left the potential's cell as it was.", "In our tests the cohesive energies of 22 transition metals missed by 0.4 eV per atom on average, and a compound carries its elements' errors in proportion.", "The states at the Fermi level are averaged over about 0.1 eV.", "A label such as Nb1 counts that element's sites, in the structure's order.", "The formation energy is relative to bcc Nb, ferromagnetic bcc Fe and black P (measured enthalpies usually start from red P or else from white P, which lies higher).", "r²SCAN puts the magnetic metals Cr, Fe and Co too low in energy beside many of their compounds, so one that has been made can seem unstable, most of all where that element is among its competing phases. In our tests, the formation energies of CoSb, Co₂P, Zr₂Co, HfCo₂, FeGe, FeSi and Cr₃Si lay about 0.1 to 0.2 eV per atom above measured ones, but those of Pt's alloys with Cr or Fe (CrPt₃, FePt, FePt₃ and Fe₃Pt) lay about as far below.", "r²SCAN can give a metal moments that are too large, or that the real one lacks, and can choose the wrong order."], "caution": "Some of these results are doubtful; see the notes after them.", "structure": {"cell": {"a": 6.144, "b": 3.565, "c": 10.586, "beta": 91.16}, "sites": [["Nb", "2e", 0.0324, 0.25, 0.2105], ["Nb", "2e", 0.5259, 0.25, 0.118], ["Nb", "2e", 0.6462, 0.25, 0.4172], ["Fe", "2e", 0.008, 0.25, 0.5906], ["Fe", "2e", 0.1422, 0.25, 0.9601], ["Fe", "2e", 0.6417, 0.25, 0.705], ["P", "2e", 0.2217, 0.25, 0.4208], ["P", "2e", 0.2627, 0.25, 0.7533], ["P", "2e", 0.7771, 0.25, 0.9269]], "relaxed_in": "r²SCAN", "before_relaxation": {"source": "a calculated one from the Alexandria database", "space_group": "P2_1/m", "cell": {"a": 6.12, "b": 3.607, "c": 10.532, "beta": 90.38}, "sites": [["Nb", "2e", 0.0208, 0.25, 0.2096], ["Nb", "2e", 0.525, 0.25, 0.1189], ["Nb", "2e", 0.65, 0.25, 0.422], ["Fe", "2e", 0.01, 0.25, 0.5896], ["Fe", "2e", 0.1434, 0.25, 0.96], ["Fe", "2e", 0.6423, 0.25, 0.7059], ["P", "2e", 0.224, 0.25, 0.4154], ["P", "2e", 0.2725, 0.25, 0.7493], ["P", "2e", 0.775, 0.25, 0.9214]]}}, "values": {"formation_energy_eV_per_atom": -0.756, "energy_above_hull_meV_per_atom": 31, "cohesive_energy_eV_per_atom": 5.58, "band_gap_eV": 0.0, "states_at_fermi_level_per_eV_per_atom": 0.41, "unenhanced_sommerfeld_coefficient_mJ_per_K2_per_mol_of_atoms": 0.96, "density_g_per_cm3": 7.72, "volume_Å3_per_atom": 12.88, "magnetic_order": "antiferromagnetic", "kind_of_order_is_decided_in_this_method": true, "net_moment_μB_per_formula_unit": 0.0, "dimensions_of_bonding": 3, "is_polar": false, "nearest_neighbours_Å": {"Fe–P": 2.2, "Nb–P": 2.49}, "neighbours": {"Nb1": "5 P (1 at 2.49, 2 at 2.58 and 2 at 2.59 Å), 7 Fe at 2.74 to 2.81 Å and 3 Nb (1 at 3.20, 1 at 3.24 and 1 at 3.26 Å) [1 more P at 3.36 Å]", "Nb2": "5 P (1 at 2.57, 2 at 2.58 and 2 at 2.61 Å), 5 Fe (2 at 2.80, 2 at 2.84 and 1 at 2.86 Å) and 5 Nb (2 at 3.08, 1 at 3.20 and 2 at 3.24 Å)", "Nb3": "5 P (2 at 2.59 and 3 at 2.61 Å), 6 Fe at 2.78 to 3.05 Å and 4 Nb (2 at 3.10, 1 at 3.24 and 1 at 3.26 Å)", "Fe1": "4 P (1 at 2.25, 2 at 2.28 and 1 at 2.30 Å), 3 Fe (1 at 2.58 and 2 at 2.62 Å) and 5 Nb (2 at 2.77, 2 at 2.78 and 1 at 2.85 Å) [FeP₄ tetrahedron, angles 101 to 117°]", "Fe2": "4 P (2 at 2.20, 1 at 2.26 and 1 at 2.33 Å), 2 Fe at 2.65 Å and 6 Nb at 2.74 to 2.86 Å [FeP₄ tetrahedron, angles 101 to 116°]", "Fe3": "4 P (3 at 2.39 and 1 at 2.48 Å), 1 Fe at 2.58 Å and 7 Nb (2 at 2.80, 4 at 2.81 and 1 at 3.05 Å) [FeP₄ tetrahedron, angles 96 to 118°]", "P1": "5 Fe (1 at 2.25, 2 at 2.28 and 2 at 2.39 Å) and 4 Nb (1 at 2.49, 2 at 2.59 and 1 at 2.61 Å)", "P2": "3 Fe (1 at 2.30, 1 at 2.33 and 1 at 2.39 Å) and 6 Nb (4 at 2.58 and 2 at 2.61 Å) [PFe₃Nb₆ tricapped trigonal prism]", "P3": "4 Fe (2 at 2.20, 1 at 2.26 and 1 at 2.48 Å) and 5 Nb (1 at 2.57, 2 at 2.59 and 2 at 2.61 Å)"}, "lowest_mixture_of_other_formulas": [{"formula": "NbP", "space_group": "I4_1md", "share_of_atoms": 0.667, "formation_energy_eV_per_atom": -1.107, "structure_is_from": "the Materials Project"}, {"formula": "Fe", "share_of_atoms": 0.333}], "energy_above_that_mixture_meV_per_atom": -18}, "notes_on_the_results": {"notes": ["Through its 5 P, Nb1 shares edges with 5 Nb and 7 Fe, and corners with 11 Nb (Nb–P–Nb 116 to 138°) and 5 Fe. Through its 5 P, Nb2 shares edges with 7 Nb and 5 Fe, and corners with 8 Nb (Nb–P–Nb 134 to 138°) and 8 Fe. Through its 5 P, Nb3 shares edges with 6 Nb and 6 Fe, and corners with 7 Nb (Nb–P–Nb 116 to 138°) and 9 Fe. Through its 4 P, Fe1 shares edges with 5 Nb and 3 Fe, and corners with 8 Nb and 8 Fe (Fe–P–Fe 103 to 141°). Through its 4 P, Fe2 shares edges with 6 Nb and 2 Fe, and corners with 9 Nb and 7 Fe (Fe–P–Fe 108 to 126°). Through its 4 P, Fe3 shares edges with 7 Nb and 1 Fe, and corners with 5 Nb and 11 Fe (Fe–P–Fe 97 to 141°).", "The crystal lies 31 meV per atom above another structure of this formula, one from the Materials Project in space group Pnma. That structure has a formation energy of −0.787 eV per atom and 12.6 Å³ per atom, and is listed with 12 atoms in its primitive cell. On its own mesh of k-points, that structure's gap is zero in r²SCAN. The Materials Project or the COD lists a sample in that space group.", "In its magnetic order, a distortion strains the crystal by up to 0.3% and shifts atoms by up to 0.03 Å, which is averaged out in the structure that is given."]}, "run_times": {"relaxation_and_ground_state": ["The learned potential PET-OMat, first guess at the structure, which DFT may not use (18 atoms): 9 s on 4 vCPUs (AMD EPYC).", "r²SCAN single point (18 atoms, 48 k-points, spin-polarised): 11 min on 4 vCPUs (Intel Xeon).", "r²SCAN relaxation, 3 runs (spin-polarised): from 44 s (18 atoms, 162 k-points, 7 steps) to 3.4 min (36 atoms, 100 k-points, 7 steps) on 16 vCPUs (Intel Xeon), summing to 7.4 min.", "r²SCAN single point, 58 runs: from 10 s (18 atoms, 192 k-points, light settings) to 4.5 min (36 atoms, 96 k-points, spin-polarised, light settings) on 16 vCPUs, summing to 84 min.", "r²SCAN relaxation, with its SCF unconverged (18 atoms, 150 k-points, spin-polarised): 3.9 min on 16 vCPUs (Intel Xeon).", "r²SCAN relaxation (18 atoms, 150 k-points, spin-polarised, 12 steps): 44 min on 16 vCPUs (Intel Xeon).", "r²SCAN single point with band energies (36 atoms, 192 k-points, bands at 274 k-points, spin-polarised): 2.1 min on 16 vCPUs (AMD EPYC).", "Together these used 39 vCPU-hours."]}}